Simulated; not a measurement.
{"formula": "Nb3Au2", "space_group": "I4/mmm", "property": "shifts of the vibrations at Γ with pressure", "method": {"name": "harmonic modes at Γ, from force constants by perturbation theory in r²SCAN, in cells with 2% less and more volume, with the shape and atoms relaxed", "program": "The DFT code, with our own scripts for the modes and their slopes", "known_error": "In our only test on a metal, Sb, the slope was nearly twice the measured one, while in 14 insulators without moments, half of 62 measured slopes, all under 10 cm⁻¹ per GPa, were met within 0.4."}, "notes": ["A Grüneisen parameter is −d ln ν/d ln V, and a slope is that times the frequency over the bulk modulus, both at zero pressure and 0 K.", "In our tests, two codes' Grüneisen parameters differed by up to 0.15 for lines above 170 cm⁻¹, and mostly by up to 0.4 for those from 90 to 150, and none under 90 was compared. For a line near 90 cm⁻¹ that pressure softens fast, they were −5.9 and −4.4.", "The k-points can move a metal's low modes far: in our tests a denser mesh raised one by half in one metal, and made a large imaginary one real in another.", "The values leave out spin–orbit coupling."], "caution": "Some of these results are doubtful; see the notes after them.", "values": {"highest_mode_slope_cm-1_per_GPa": 2.0, "highest_mode_gruneisen_parameter": 1.49, "least_gruneisen_parameter_of_modes_from_50_cm-1": 1.49, "modes": [{"frequency_cm-1": 92, "symmetry": "Eg", "allowed_in": "Raman", "gruneisen_parameter": 2.8, "slope_cm-1_per_GPa": 1.4, "kinetic_energy_and_motion": "Au 66%, Nb 34%"}, {"frequency_cm-1": 109, "symmetry": "Eu", "allowed_in": "infrared", "gruneisen_parameter": 1.9, "slope_cm-1_per_GPa": 1.1, "kinetic_energy_and_motion": "Nb 61%, Au 39%"}, {"frequency_cm-1": 126, "symmetry": "A1g", "allowed_in": "Raman", "gruneisen_parameter": 2.5, "slope_cm-1_per_GPa": 1.7, "kinetic_energy_and_motion": "Au 98%"}, {"frequency_cm-1": 146, "symmetry": "Eg", "allowed_in": "Raman", "gruneisen_parameter": 2.6, "slope_cm-1_per_GPa": 2.0, "kinetic_energy_and_motion": "Nb 66%, Au 34%"}, {"frequency_cm-1": 151, "symmetry": "A2u", "allowed_in": "infrared", "gruneisen_parameter": 2.2, "slope_cm-1_per_GPa": 1.8, "kinetic_energy_and_motion": "Nb 59%, Au 41%"}, {"frequency_cm-1": 198, "symmetry": "Eu", "allowed_in": "infrared", "gruneisen_parameter": 2.22, "slope_cm-1_per_GPa": 2.4, "kinetic_energy_and_motion": "Nb 97%"}, {"frequency_cm-1": 205, "symmetry": "A1g", "allowed_in": "Raman", "gruneisen_parameter": 1.91, "slope_cm-1_per_GPa": 2.1, "kinetic_energy_and_motion": "Nb 98%"}, {"frequency_cm-1": 247, "symmetry": "A2u", "allowed_in": "infrared", "gruneisen_parameter": 1.49, "slope_cm-1_per_GPa": 2.0, "kinetic_energy_and_motion": "Nb 100%"}], "bulk_modulus_GPa": 186, "percent_change_of_axes_for_1_percent_of_volume": {"a": 0.33, "c": 0.34}}, "structure": {"cell": {"a": 3.403, "c": 15.275}, "sites": [["Nb", "2a", 0, 0, 0], ["Nb", "4e", 0, 0, 0.3999], ["Au", "4e", 0, 0, 0.1995]], "relaxed_in": "r²SCAN", "starting_structure": "a measured one from the Crystallography Open Database"}, "ground_state": {"method": "r²SCAN", "program": "dft", "energy_above_hull_meV_per_atom": 0, "magnetic_order": "none"}, "notes_on_the_results": {"notes": ["If it's really a metal, free electrons largely hide the infrared lines.", "A separate calculation of its harmonic spectrum, by frozen waves, found no imaginary mode at its own wavevectors."]}, "run_times": {"this_property": ["r²SCAN relaxation in a fixed cell, 5 runs (5 atoms, 1,125 k-points): from 7 s (1 step) to 31 s (3 steps) on 16 vCPUs (AMD EPYC), summing to 65 s.", "r²SCAN DFPT Γ-point phonons with their ground state, 3 runs (5 atoms, 1,125 k-points): 4.7 to 5.7 min each on 16 vCPUs (AMD EPYC), summing to 16 min.", "Together these used 4.4 vCPU-hours."]}}